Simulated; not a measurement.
{"formula": "CsPaSe2Cl", "space_group": "P2_1/m", "property": "band gap", "method": {"name": "HSE06, without phonons or spin–orbit coupling", "program": "dft", "known_error": "We have no test on such magnets, and in our tests on four magnetic dioxides of actinides HSE06 missed the measured gap by 0.3 eV on average."}, "notes": ["Whether the gap is direct is judged in the zone of the magnetic cell, which is twice as large as the crystal's primitive cell and folds its bands.", "Spin–orbit coupling, which is left out, splits a partly filled f shell, and may change this gap markedly.", "The remaining notes are on the crystal's structure and ground state.", "Few compounds of Pa have been made, so a missing competing phase is likelier than usual.", "A partly filled 5f shell has several states in r²SCAN, and a calculation can end in one that is up to 0.1 eV per atom above the lowest, with another gap and another ranking of the magnetic orders.", "r²SCAN puts the filled 5f levels of protactinium too high and the empty ones too low, so the real gap may be much wider than r²SCAN's.", "r²SCAN+rVV10 can choose the wrong magnetic order, or give one to a crystal that really has none."], "caution": "The crystal's structure or ground state is in some doubt; see the notes after the results.", "structure": {"cell": {"a": 9.139, "b": 4.256, "c": 9.489, "beta": 102.68}, "sites": [["Cs", "2e", 0.1799, 0.25, 0.2899], ["Pa", "2e", 0.6794, 0.25, 0.1424], ["Se", "2e", 0.1338, 0.25, 0.8967], ["Se", "2e", 0.5342, 0.25, 0.8349], ["Cl", "2e", 0.7939, 0.25, 0.4251]], "relaxed_in": "r²SCAN+rVV10", "starting_structure": "a calculated one from the Alexandria database"}, "values": {"band_gap_eV": 2.36, "gap_type": "direct", "least_direct_gap_eV": 2.36, "band_gap_with_spin_orbit_eV": null}, "ground_state": {"method": "r²SCAN+rVV10", "program": "dft", "energy_above_hull_meV_per_atom": 45, "band_gap_eV": 0.76, "band_gap_with_spin_orbit_eV": 0.6, "magnetic_order": "antiferromagnetic", "kind_of_order_is_decided_in_this_method": false}, "notes_on_the_results": {"notes": ["HSE06 with spin–orbit coupling isn't set up here for magnets. The change that the coupling makes in r²SCAN+rVV10 would leave a gap of 2.19 eV, but what it does to this partly filled shell there needn't hold in HSE06.", "The remaining notes are on the crystal's structure and ground state.", "The crystal's relaxation moved far from the starting structure.", "The ground state's moments on protactinium are the spins alone, without the orbital moments that spin–orbit coupling brings. The real moments on protactinium, and their order, may be quite different, or they may vanish.", "The magnetic order is undecided, since the lowest states are too close to rank with confidence.", "The gap depends on the order: in r²SCAN+rVV10 and on the same k-points, another state, with a net moment of 1.0 μB per formula unit, has a gap that is 0.11 eV narrower."]}, "run_times": {"this_property": ["HSE06 single point with band energies, 2 runs (20 atoms, 12 k-points, bands at 7 k-points, spin-polarised): 18 to 24 min each on 32 vCPUs (Intel Xeon).", "PBEsol+U single point, 2 runs (20 atoms, 4 k-points, spin-polarised): 22 s to 9.3 min each on 4 vCPUs.", "PBEsol+U search for the lowest filling of the orbitals (20 atoms, 4 k-points, spin-polarised, light settings): 8.4 min on 4 vCPUs (Intel Xeon).", "Together these used 24 vCPU-hours."]}}